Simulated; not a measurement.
{"formula": "Pb5ZrTi4O15", "space_group": "Cmm2", "property": "Pockels effect", "method": {"name": "r²SCAN perturbation theory for χ⁽²⁾, the Raman tensors, the Born charges and the vibrations at Γ, in a clamped cell at 0 K and at low optical frequency", "program": "The DFT code, with our own scripts for combining those by Veithen, Gonze and Ghosez's formula", "known_error": "In our tests on ten bulk crystals with gaps over 1.5 eV in r²SCAN, a main entry was typically 16% from the measured one and 0.6 to 1.3 times it, but three or four times off against films of AlN and GaN, and other entries were rougher."}, "notes": ["r is in Voigt's notation, with x, y and z along a, b and c. Symmetry gives the entries that aren't listed, and all change sign in the inverted crystal.", "Each largest value is over all polarisations of the light and directions of the field. The field's sense, which isn't given, is the one that makes r positive, and its parts' signs follow that.", "A field E changes the refractive index n by −n³rE/2.", "Where a cation has a lone pair, as Pb, Bi and Sn can, r²SCAN can greatly overstate the polar distortion, as it did in PbTiO₃ and Sn₂P₂S₆.", "The values leave out spin–orbit coupling.", "The remaining notes are on the crystal's structure and ground state.", "The gap in r²SCAN is typically 20 to 30% too narrow, by our tests."], "structure": {"cell": {"a": 5.526, "b": 27.645, "c": 4.381}, "sites": [["Pb", "2a", 0, 0, 0], ["Pb", "4e", 0, 0.2004, -0.0056], ["Pb", "4e", 0, 0.3974, 0.9962], ["Zr", "2b", 0, 0.5, 0.4433], ["Ti", "4e", 0, 0.1025, 0.4478], ["Ti", "4e", 0, 0.2991, 0.4461], ["O", "2b", 0, 0.5, 0.8924], ["O", "4c", 0.25, 0.25, 0.3507], ["O", "4e", 0, 0.103, 0.8459], ["O", "4e", 0, 0.2997, 0.8443], ["O", "8f", 0.2403, 0.0529, 0.3517], ["O", "8f", 0.2484, 0.3485, 0.3477]], "relaxed_in": "r²SCAN", "starting_structure": "a calculated one from the Materials Project"}, "values": {"largest_r_pm_per_V": 19.5, "largest_n3r_pm_per_V": 278, "largest_n3r_over_the_permittivity_along_the_field_pm_per_V": 6.73, "of_the_largest_r": {"light_polarised": "at θ = 46° from z and φ = 0° from x", "field": "at θ = 73° from z and φ = 0° from x", "electrons_part_pm_per_V": 2.05, "ions_part_pm_per_V": 17.5, "clamped_permittivity_along_the_field": 78.9, "vibrations_that_give_most": [{"frequency_cm-1": 77, "part_pm_per_V": 6.7, "kinetic_energy": "46% on O, 31% on Pb and 14% on Zr"}, {"frequency_cm-1": 227, "part_pm_per_V": 5.32, "kinetic_energy": "46% on O, 27% on Zr and 24% on Ti"}]}, "of_the_largest_n3r_over_the_permittivity": {"light_polarised": "at θ = 58° from z and φ = 82° from x", "field": "at θ = 17° from z and φ = 83° from x", "refractive_index": 2.436, "r_pm_per_V": 10.7, "electrons_part_pm_per_V": 1.63, "ions_part_pm_per_V": 9.07, "clamped_permittivity_along_the_field": 23.0, "vibrations_that_give_most": [{"frequency_cm-1": 164, "part_pm_per_V": 2.76, "kinetic_energy": "40% on O, 29% on Ti and 29% on Pb"}, {"frequency_cm-1": 237, "part_pm_per_V": 1.16, "kinetic_energy": "48% on O and 41% on Ti"}]}, "r_pm_per_V": {"r51": 18.7, "r42": 17.8, "r13": 7.67, "r23": 7.6, "r33": 3.41}, "electrons_parts_pm_per_V": {"r51": 1.89, "r42": 1.86, "r13": 1.78, "r23": 1.76, "r33": -0.18}, "ions_parts_pm_per_V": {"r51": 16.8, "r42": 15.9, "r13": 5.89, "r23": 5.85, "r33": 3.59}, "refractive_indices_for_light_polarised": {"along a": 2.457, "along b": 2.456, "along c": 2.386}}, "measured": ["Measured on PbZr0.2Ti0.8O3 (alloy, P4mm): refractive index 2.607 (film, at 633 nm, prism coupling)."], "ground_state": {"method": "r²SCAN", "program": "dft", "energy_above_hull_meV_per_atom": 10, "magnetic_order": "none"}, "notes_on_the_results": {"notes": ["The electrons' response keeps r²SCAN's own gap, which is about 2.6 eV on its k-mesh, though a mesh can miss the band edges. The cell is clamped, as above its acoustic resonances, so the part that a piezoelectric strain adds is left out.", "The product n³r is largest for about the same light and field as r."]}, "run_times": {"this_property": ["r²SCAN DFPT Raman tensors and χ⁽²⁾ with their ground state (25 atoms, 12 k-points, 84-point k-mesh for the density and further k-points of its own for the field's response): 6.0 min on 16 vCPUs (Intel Xeon).", "r²SCAN DFPT Γ-point phonons, permittivity and Born charges with their ground state (25 atoms, 30 k-points, further k-points of its own for the field's response): 2.4 min on 16 vCPUs (AMD EPYC).", "r²SCAN DFPT Γ-point phonons with their ground state (25 atoms, 100 k-points): 3.1 min on 16 vCPUs (AMD EPYC).", "Together these used 3.1 vCPU-hours."]}}